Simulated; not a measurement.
{"formula": "LiY2Ti2O5S2", "space_group": "Immm", "property": "relaxed structure and formation energy", "method": {"name": "r²SCAN", "program": "dft", "known_error": "On oxides and halides in our tests, it missed measured formation enthalpies by 0.07 eV per atom and volumes by 1% on average. Its competing phases and elements may have used one too. Put on one zero, their energies agreed within 0.13 meV per atom in nine of ten, but about one magnetic run in fifty ended in another state."}, "notes": ["A learned potential took the relaxation's first steps, and DFT finished it. No distortion of lower symmetry was looked for, except any that an order of spins or orbitals brings, so the crystal may be unstable against one.", "The hull is built from a list of measured and predicted phases of these elements, in the same method. Most of those were relaxed by a learned potential and then loosely by DFT, which in a few left the potential's cell as it was.", "In our tests the cohesive energies of 22 transition metals missed by 0.4 eV per atom on average, and a compound carries its elements' errors in proportion.", "The states at the Fermi level are averaged over about 0.1 eV.", "A label such as O1 counts that element's sites, in the structure's order.", "Our list of phases has no other structure of this formula, so none was compared.", "Without a U, r²SCAN can turn an insulating oxide or halide with moments into a metal."], "caution": "Some of these results are doubtful; see the notes after them.", "structure": {"cell": {"a": 3.839, "b": 3.929, "c": 22.213}, "sites": [["Li", "2a", 0, 0, 0], ["Y", "4j", 0.5, 0, 0.1642], ["Ti", "4j", 0.5, 0, 0.415], ["O", "2d", 0.5, 0, 0.5], ["O", "4i", 0, 0, 0.0925], ["O", "4i", 0, 0, 0.3978], ["S", "4j", 0.5, 0, 0.2957]], "relaxed_in": "r²SCAN", "before_relaxation": {"source": "a measured one from the Crystallography Open Database", "space_group": "Immm", "cell": {"a": 3.832, "b": 3.919, "c": 22.301}, "sites": [["Li", "2a", 0, 0, 0], ["Y", "4j", 0.5, 0, 0.1653], ["Ti", "4j", 0.5, 0, 0.4154], ["O", "2d", 0.5, 0, 0.5], ["O", "4i", 0, 0, 0.0937], ["O", "4i", 0, 0, 0.3976], ["S", "4j", 0.5, 0, 0.2953]]}}, "values": {"formation_energy_eV_per_atom": -3.015, "energy_above_hull_meV_per_atom": 46, "cohesive_energy_eV_per_atom": 6.29, "band_gap_eV": 0.0, "states_at_fermi_level_per_eV_per_atom": 0.15, "unenhanced_sommerfeld_coefficient_mJ_per_K2_per_mol_of_atoms": 0.34, "density_g_per_cm3": 4.21, "volume_Å3_per_atom": 13.96, "magnetic_order": "ferromagnetic", "kind_of_order_is_decided_in_this_method": false, "net_moment_μB_per_formula_unit": 0.79, "dimensions_of_bonding": 3, "is_polar": false, "nearest_neighbours_Å": {"Ti–O": 1.89, "Li–O": 1.96, "Y–O": 2.4, "Ti–S": 2.65}, "neighbours": {"Li": "4 O (2 at 1.96 and 2 at 2.05 Å) [LiO₄ square]", "Y": "4 O (2 at 2.40 and 2 at 2.49 Å) and 5 S (4 at 2.89 and 1 at 2.92 Å)", "Ti": "5 O (1 at 1.89, 2 at 1.96 and 2 at 1.97 Å) and 1 S at 2.65 Å [TiO₅S octahedron, uneven bonds, angles 79 to 101°]", "O1": "2 Ti at 1.89 Å and 2 Li at 1.96 Å", "O2": "2 Ti at 1.97 Å, 1 Li at 2.05 Å and 2 Y at 2.49 Å", "O3": "2 Ti at 1.96 Å (157° apart) and 2 Y at 2.40 Å", "S": "1 Ti at 2.65 Å and 5 Y (4 at 2.89 and 1 at 2.92 Å)"}, "shortest_distances_of_other_pairs_Å": {"Li–Ti": 2.72, "Y–Ti": 3.26, "Ti–Ti": 3.77, "Li–Li": 3.84, "Y–Y": 3.84}, "lowest_mixture_of_other_formulas": [{"formula": "LiTi2O4", "space_group": "Fd-3m", "share_of_atoms": 0.35, "formation_energy_eV_per_atom": -3.101, "structure_is_from": "the Materials Project"}, {"formula": "Y2O2S", "space_group": "P-3m1", "share_of_atoms": 0.333, "formation_energy_eV_per_atom": -3.516, "structure_is_from": "the Materials Project"}, {"formula": "Y2Ti2O5S2", "space_group": "I4/mmm", "share_of_atoms": 0.183, "formation_energy_eV_per_atom": -3.197, "structure_is_from": "the Materials Project"}, {"formula": "LiTiS2", "space_group": "P-3m1", "share_of_atoms": 0.133, "formation_energy_eV_per_atom": -1.633, "structure_is_from": "the Materials Project"}], "energy_above_that_mixture_meV_per_atom": 46}, "measured": ["Measured at an unlisted temperature: a = 3.832 Å, b = 3.919 Å and c = 22.301 Å (Hyett et al., Journal of the American Chemical Society 126, 1980, 2004; COD 4124533). The relaxed volume is the same. In the measured cell, the relaxed fractional coordinates put every atom within 0.03 Å of its measured place.", "Measured: volume 13.95 Å³/atom (diffraction)."], "notes_on_the_results": {"notes": ["Through its 4 O, Li shares edges with 4 Ti, and corners with 2 Li (Li–O–Li 180°) and 4 Y. Through its 4 O and 5 S, Y shares faces with 4 Y and 4 Ti, edges with 4 Y, and corners with 2 Li, 4 Y and 1 Ti. Through its 5 O and 1 S, Ti shares faces with 4 Y, edges with 2 Li, and corners with 1 Y and 5 Ti (Ti–O–Ti 157 to 180°).", "The formation energy is relative to bcc Li, hcp Y (ferromagnetic in r²SCAN, unlike the real metal; the moments lower that metal by about 40 meV per Y atom), ω-Ti (lower in r²SCAN than its usual form), O₂ molecules and orthorhombic S₈.", "The relaxed crystal is itself among the listed phases, one from the Materials Project, and the Materials Project or the COD lists a sample in its space group.", "The magnetic order is undecided, since the lowest states are too close to rank with confidence. DFT often gives a metal weak moments that the real one lacks, so this one's may not be real.", "Its Fermi level lies about 0.8 eV above a gap of about 1.4 eV, with 1 electron between them for every 12 atoms."]}, "run_times": {"relaxation_and_ground_state": ["r²SCAN single point, 2 runs (12 atoms): 9 s (280 k-points, light settings) and 12 s (49 k-points, spin-polarised) on 4 vCPUs (AMD EPYC).", "r²SCAN single point, 17 runs: from 6 s (12 atoms, 400 k-points, spin-polarised, light settings) to 52 s (24 atoms, 400 k-points, spin-polarised) on 16 vCPUs (AMD EPYC), summing to 5.9 min.", "r²SCAN relaxation, 2 runs (12 atoms, 240 k-points, 6 steps): 11 s and 20 s (spin-polarised) on 16 vCPUs (AMD EPYC).", "r²SCAN single point with band energies, 2 runs (12 atoms, 800 k-points, spin-polarised): 16 s (bands at 18 k-points) and 36 s (bands at 270 k-points) on 16 vCPUs (AMD EPYC).", "Together these used 2.0 vCPU-hours."]}}